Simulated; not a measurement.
{"formula": "LaPtSn", "space_group": "P-62m", "property": "barrier to an atom's migration", "of": {"atom": "La", "mechanism": "vacancy", "path": "the easiest"}, "method": {"name": "r²SCAN in a supercell, on paths from nudged elastic bands in the learned potential PET-MAD", "program": "The DFT code, with UPET 0.3.1 and ASE 3.30 for the paths", "known_error": ""}, "notes": ["The barrier is the least energy, above the lowest form of one isolated vacancy, at which the hops that were found join into an endless path. The energy to make the vacancy, its binding to other defects, and zero-point motion are left out.", "The supercell has 54 atoms and repeats every 11.4 Å, with the crystal's lattice held. The vacancy is neutral, since the crystal is a metal.", "The potential's own figures and the size corrections come from structures that the learned potential PET-MAD relaxed and DFT didn't. The potential was trained on r²SCAN.", "Only hops between La's own sites were tried, though in an alloy a path through another element's may be lower.", "Each energy has its own size correction, for the strain between the defect and its periodic copies, which the potential finds in a cell of 324 atoms.", "The search follows a limited number of forms and hops, and can miss a lower path.", "Fixed settings of the search for hops, unless a run says otherwise: BFGS relaxes the defect's forms to 0.015 eV/Å or for 150 steps, whichever comes first. Each hop is first relaxed halfway along, in up to 5 of the roomiest ways past the atoms in between. Only hops that may bear on a barrier, and a few more, get a band, by one of those ways. Another way gets one only if its middle lies below that band's top, so a lower way can be missed. A band starts with 5 to 9 images between its ends, and has springs of 1 eV/Å² and the improved tangent. FIRE moves it to 0.3 eV/Å or for 25 steps, and then, with its top image climbing and looser limits for the others, to 0.04 eV/Å or for 80 steps. A band that passes a resting place is split there. A top image that hasn't settled is then moved on its own, by BFGS. A hop is given up if its ends relax to other places, if over 0.12 eV/Å is left on its top image, or if an atom jumps over 2.2 Å between images. In a larger cell BFGS relaxes each form and saddle to 0.01 eV/Å or for 110 steps, with a saddle kept from moving along its unstable mode, or along its band if none is found. It counts as lost there if its fastest atom's distance to one of its 4 nearest neighbours changes by over 0.3 Å. Any band still running 120 minutes into the search is stopped, and so is any relaxation at 180 minutes.", "Fixed settings of the denser bands in PET-MAD: up to 12 hops that still have no saddle, and may decide the easiest path or the barrier that was asked for, get such bands from two starts, and keep the lower. Those have 7 to 35 images between their ends, whatever number the run has set, and springs of 5 eV/Å². FIRE moves them whole for up to 250 steps, and only then do their top images climb, by BFGS. They are given up 220 minutes into the search, and in this potential the search's other two limits on time are 180 minutes longer than usual.", "Fixed settings of DFT's correction of a hop: it takes up to 10 quasi-Newton steps, which start from the potential's force constants and move no atom over 0.2 Å. They end once the next is predicted to change the energy by under 0.02 eV, or 0.06 after the last that is allowed, and that change is added. A saddle whose first forces reach 0.15 eV/Å (rms) is also tested by a step off it, if any step is left.", "The values leave out spin–orbit coupling."], "values": {"barrier_eV": 2.04, "path_crosses_the_crystal": "in the ab plane", "hops_calculated_in_DFT": [{"between": "two La sites", "length_Å": 4.01, "direction": "along ⟨2 −1 0⟩", "saddle_above_the_lowest_form_eV": 2.04}], "neighbours_of_the_moving_atom": {"at_the_limiting_saddle": "2 Pt at 2.69 to 2.72 Å and 2 Sn at 3.04 to 3.08 Å", "nearest_other_atom_there": "Pt at 3.38 Å", "nearest_Pt_there_had_they_not_moved": "2.38 Å", "nearest_Pt_when_it_is_on_its_lattice_site": "5 at 3.13 to 3.19 Å"}, "size_correction_in_the_barrier_eV": -0.03, "by_the_learned_potential_alone": {"barrier_eV": 1.78, "energies_along_the_limiting_hop_without_size_correction_eV": [0.0, 0.28, 0.88, 1.55, 1.8, 1.5, 0.86, 0.28, 0.0], "limiting_hop_bows_by_Å": 0.0}}, "structure": {"cell": {"a": 7.691, "c": 4.203}, "sites": [["La", "3f", 0.4144, 0, 0], ["Pt", "1a", 0, 0, 0], ["Pt", "2d", "1/3", "2/3", 0.5], ["Sn", "3g", 0.7522, 0, 0.5]], "relaxed_in": "r²SCAN", "starting_structure": "a calculated one from the Materials Project"}, "ground_state": {"method": "r²SCAN", "program": "dft", "energy_above_hull_meV_per_atom": 0, "magnetic_order": "none"}, "notes_on_the_results": {"notes": ["On the potential's vacancy and saddle, r²SCAN found forces of 0.09 eV/Å (rms). Relaxing them in r²SCAN moved atoms by up to 0.15 Å. That took 1 step for the vacancy and 1 step for the saddle.", "Of 4 candidate hops, the potential has a finished band for 2. The search dropped 2 of the 4 beforehand, for lying over about 5 eV halfway or for sliding to another resting place. With no correction for the cell's size, it has the limiting hop's top at 1.80 eV. The lowest hop that this calculation left to the potential is one of 4.20 Å along c, with its top at 2.55 eV.", "Joining hops into one network in all three directions takes 3.01 eV, by a calculation that rests partly on structures which only the potential relaxed.", "In the supercell the potential has 1.80 eV for the saddle that limits its own easiest path, and on the same structures, with no atom moved, a second potential, PET-OMat, has 2.03 eV."]}, "run_times": {"this_property": ["The learned potential PET-MAD, relaxations and nudged elastic bands for a vacancy's hops, then single points of the smaller cell in PET-OMat (53 atoms, at least 2 paths, minima and saddles relaxed again with 323 atoms): 2.0 min on 16 vCPUs (AMD EPYC).", "The learned potential PET-MAD, finite-difference Hessian to precondition DFT's steps, 2 runs (53 atoms): 40 to 45 s each on 4 vCPUs (AMD EPYC).", "r²SCAN single point, 4 runs (53 atoms, 50 k-points): 1.7 to 2.8 min each on 16 vCPUs (AMD EPYC), summing to 8.6 min.", "Together these used 2.9 vCPU-hours."]}}